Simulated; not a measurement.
{"formula": "KPb2InBr6", "space_group": "R3", "property": "spin–orbit splittings at the band edges", "method": {"name": "r²SCAN with spin–orbit coupling", "program": "dft", "known_error": "In our tests on 11 semiconductors with no atom heavier than tellurium, r²SCAN's split-off energies were typically 5% under the measured ones (in Carrier and Wei, arXiv:cond-mat/0403409), while its gaps are usually too narrow, and its spin splittings have had only one test against measurement (Sakano et al., arXiv:1205.3005)."}, "notes": ["The bands, and so the gap, were made self-consistent with spin–orbit coupling, with no atom moved.", "Coordinates of k are in the reciprocal axes of the conventional cell.", "The remaining notes are on the crystal's structure and ground state.", "Without spin–orbit coupling, the gap in r²SCAN+rVV10 of a halide of Tl or Pb is typically about 10% too narrow.", "With spin–orbit coupling a gap in r²SCAN+rVV10 is usually too narrow, so it needn't be nearer the real one than the gap without."], "caution": "Some of these results are doubtful; see the notes after them.", "values": {"r²SCAN_gap_without_the_coupling_eV": 2.88, "r²SCAN_gap_with_the_coupling_eV": 1.81, "valence_top_at": "zone-boundary point k = (0, 0, 1.5)", "conduction_bottom_at": "near k = (0.08, 0.02, 0)", "valence_spin_splitting_meV": 0, "valence_spin_splitting_coefficient_α_eV_Å": 0.06, "conduction_spin_splitting_meV": 250, "conduction_spin_splitting_coefficient_α_eV_Å": 1.6}, "structure": {"cell": {"a": 8.115, "c": 19.519}, "sites": [["K", "3a", 0, 0, 0], ["Pb", "3a", 0, 0, 0.2189], ["Pb", "3a", 0, 0, 0.7176], ["In", "3a", 0, 0, 0.499], ["Br", "9b", 0.066, 0.3657, 0.2865], ["Br", "9b", 0.0735, 0.7169, 0.7909]], "relaxed_in": "r²SCAN+rVV10", "starting_structure": "a calculated one from the Alexandria database"}, "ground_state": {"method": "r²SCAN+rVV10", "program": "dft", "energy_above_hull_meV_per_atom": 60, "magnetic_order": "none"}, "notes_on_the_results": {"notes": ["r²SCAN's gap with the coupling, 1.81 eV, is well under HSE06's, 3.27, which can make the spin splittings many times too large.", "Without the coupling, neither edge is a threefold level that lies clear of the other bands, so no split-off energy is given.", "Spins at the valence edge: the band's two branches lie within 1 meV of each other. Near the zone-boundary point k = (0, 0, 1.5) they part by 2αk, with a linear coefficient α of 0.06 eV Å across [0 0 1] and under 0.05 along it. The spins point towards the point or away from it, in a radial pattern, one way where k lies along [0 0 1] and the other way where it lies across that. Their component along any one axis makes up at most 39% of their squared length, with each direction of k weighted by its splitting squared. Rashba's pattern makes up 7% of the spins' squared length, with the same weights.", "Spins at the conduction edge: the band's two branches lie 250 meV apart. The edge lies 0.085 Å⁻¹ from Γ, where time reversal makes them meet, and 63 meV lower than the band there. Near Γ they part by 2αk, with a linear coefficient α of 1.58 eV Å across [0 0 1] and 0.30 along it. The spins circle round the point at right angles to k, in Rashba's pattern. Their component along any one axis makes up at most 46% of their squared length, with each direction of k weighted by its splitting squared. Rashba's pattern makes up 92% of the spins' squared length, with the same weights."]}, "run_times": {"this_property": ["r²SCAN single point, 2 runs (10 atoms): 10 s (3×3×3 k-mesh) and 23 s (5×5×5 k-mesh) on 4 vCPUs (Intel Xeon).", "r²SCAN single point with band energies, 5 runs (10 atoms, 3×3×3 k-mesh): from 17 s (bands at 22 k-points) to 29 s (bands at 29 k-points) on 4 vCPUs (Intel Xeon), summing to 1.8 min.", "r²SCAN+SOC single point with band energies (10 atoms, 3×3×3 k-mesh, with a search for the band edges over many further k-points): 14 s on 16 vCPUs (AMD EPYC).", "Together these used 13 vCPU-minutes."]}}